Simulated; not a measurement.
{"formula": "C7H5N", "space_group": "C2/c", "property": "relaxed structure and formation energy", "method": {"name": "r²SCAN+rVV10", "program": "dft", "known_error": "On molecular and organic crystals with hydrogen in our tests, none with a Hubbard U, it put 14 formation energies 0.1 eV per atom below their measured enthalpies, and made volumes 5% too small, on average. Its competing phases and elements may have used any of our builds. Put on one zero, their energies agreed within 0.13 meV per atom in nine of ten, but about one magnetic run in fifty ended in another state."}, "notes": ["The hull is built from a list of measured and predicted phases of these elements, in the same method. Most of those were relaxed by a learned potential and then loosely by DFT, which in a few left the potential's cell as it was.", "The formation energy leaves out zero-point energy, which matters with so much hydrogen.", "The cohesive energy is relative to free atoms, and not to free molecules.", "An organic compound can lie far above the hull and still keep, since its bonds change only over high barriers.", "A label such as C1 counts that element's sites, in the structure's order.", "The formation energy is relative to graphite, H₂ molecules and N₂ molecules.", "Our list of phases has no other structure of this formula, so none was compared.", "In a crystal of molecules, the gap in r²SCAN+rVV10 was typically 35 to 45% narrower than by G₀W₀ in our tests."], "structure": {"cell": {"a": 9.598, "b": 8.637, "c": 7.069, "beta": 118.33}, "sites": [["C", "4e", 0, 0.0679, 0.25], ["C", "4e", 0, 0.2079, 0.25], ["C", "4e", 0, 0.3721, 0.25], ["C", "8f", 0.1305, 0.3836, 0.7934], ["C", "8f", 0.1369, 0.4563, 0.2949], ["H", "4e", 0, 0.9426, 0.25], ["H", "8f", 0.2368, 0.3178, 0.8299], ["H", "8f", 0.2472, 0.3983, 0.3337], ["N", "4e", 0, 0.6975, 0.25]], "relaxed_in": "r²SCAN+rVV10", "before_relaxation": {"source": "a measured one from the Crystallography Open Database", "space_group": "C2/c", "cell": {"a": 9.804, "b": 8.701, "c": 7.371, "beta": 116.24}, "sites": [["C", "4e", 0, 0.0653, 0.25], ["C", "4e", 0, 0.2021, 0.25], ["C", "4e", 0, 0.3674, 0.25], ["C", "8f", 0.127, 0.391, 0.7979], ["C", "8f", 0.1339, 0.4499, 0.3002], ["H", "4e", 0, 0.9447, 0.25], ["H", "8f", 0.2167, 0.3367, 0.8319], ["H", "8f", 0.2256, 0.3993, 0.3344], ["N", "4e", 0, 0.6888, 0.25]]}}, "values": {"formation_energy_eV_per_atom": 0.204, "energy_above_hull_meV_per_atom": 366, "cohesive_energy_eV_per_atom": 5.21, "band_gap_eV": 3.5, "gap_is_direct": false, "least_direct_gap_eV": 3.68, "density_g_per_cm3": 1.33, "volume_Å3_per_atom": 9.92, "magnetic_order": "none", "dimensions_of_bonding": 0, "is_polar": false, "nearest_neighbours_Å": {"C–H": 1.08, "C–C": 1.21, "C–N": 1.34}, "neighbours": {"C1": "1 H at 1.08 Å and 1 C at 1.21 Å", "C2": "2 C at 1.21 and 1.42 Å (180° apart)", "C3": "3 C (2 at 1.40 and 1 at 1.42 Å)", "C4": "1 H at 1.09 Å, 1 N at 1.34 Å and 1 C at 1.38 Å (N–C–C 124°)", "C5": "1 H at 1.08 Å and 2 C at 1.38 and 1.40 Å (C–C–C 119°)", "H1, H2 and H3": "1 C at 1.08 to 1.09 Å", "N": "2 C at 1.34 Å (117° apart)"}, "lowest_mixture_of_other_formulas": [{"formula": "C", "share_of_atoms": 0.5}, {"formula": "NH3", "space_group": "P2_13", "share_of_atoms": 0.308, "formation_energy_eV_per_atom": -0.365, "structure_is_from": "the Materials Project"}, {"formula": "CH4", "space_group": "I-43m", "share_of_atoms": 0.192, "formation_energy_eV_per_atom": -0.258, "structure_is_from": "the Materials Project"}], "energy_above_that_mixture_meV_per_atom": 366}, "measured": ["Measured at 123 K: a = 9.804 Å, b = 8.701 Å, c = 7.371 Å and β = 116.24° (Thalladi et al., Crystal Growth & Design, 2007; COD 4504096). The relaxed volume is 8.5% smaller. In the measured cell, the relaxed fractional coordinates put every atom but H within 0.09 Å of its measured place, and every H within 0.27 Å. A measured place of H is often rough, above all where it was found with X-rays, which hardly see H and put it too near the atom that it is bonded to.", "Measured: volume 10.70 Å³/atom (193 K, diffraction).", "Measured: volume 10.85 Å³/atom (123 K, diffraction)."], "notes_on_the_results": {"notes": ["DFT reaches this structure both by itself and after a learned potential has taken the relaxation's first steps. No distortion of lower symmetry was looked for, except any that an order of spins or orbitals brings, so the crystal may be unstable against one.", "Its volume ends 9% smaller than in the measured structure from which it began. The calculation leaves out thermal and zero-point expansion.", "The strongest bonds, judged by their lengths, form separate C₇H₅N groups, and the shortest contact between those is H–N at 2.12 Å. Between atoms other than H it is C–N at 3.20 Å.", "No moments survive from a start with parallel spins.", "The band gap is indirect, from a point near k = (0.77, 0, 0.07) to a point near k = (0, 0.1, 0). The least direct gap lies at a point near k = (0.32, 0, 0.03). Here k is in the reciprocal axes of the conventional cell."]}, "run_times": {"relaxation_and_ground_state": ["The learned potential PET-MAD, first guess at the structure, which DFT may not use (26 atoms): 15 s on 4 vCPUs (Intel Xeon).", "r²SCAN+rVV10 single point, 2 runs (26 atoms, 36 k-points, spin-polarised): 8 to 9 s each on 16 vCPUs (Intel Xeon).", "r²SCAN+rVV10 relaxation, 5 runs (26 atoms): from 5 s (24 k-points, 6 steps) to 19 s (24 k-points, 9 steps) on 16 vCPUs, summing to 49 s.", "r²SCAN+rVV10 single point with band energies, 3 runs (26 atoms, 36 k-points): from 5 s (bands at 36 k-points) to 13 s (bands at 106 k-points) on 16 vCPUs (Intel Xeon), summing to 30 s.", "Together these used 27 vCPU-minutes."]}}